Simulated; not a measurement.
{"formula": "SrAg2F6", "space_group": "P2_1/m", "property": "Bader charges", "method": {"name": "r²SCAN, with Bader's analysis of the density", "program": "our DFT code", "known_error": "In our tests on over 100 crystals, our DFT code's and VASP's mean charges of an element differed by 0.01 e in the median, and by about 0.3 e at most, in perchlorates, where our DFT code's match a calculation with all the electrons."}, "notes": ["Sites are numbered by element in the order of the structure's list, and are given only where an element's atoms differ by 0.05 e or more.", "A Bader charge is not an oxidation state: in a salt it's usually smaller, and in an alloy it also counts how the atoms share the space.", "Our own script averages the atoms' charges, and gives any maximum of the density on a bond between two like atoms of a non-metal or metalloid to those atoms.", "The remaining notes are on the crystal's structure and ground state.", "r²SCAN can choose the wrong magnetic order, or give one to a crystal that really has none."], "caution": "The crystal's structure or ground state is in some doubt; see the notes after the results.", "structure": {"cell": {"a": 4.004, "b": 11.922, "c": 5.651, "beta": 98.4}, "sites": [["Ag", "4f", 0.2285, 0.0891, 0.2034], ["Sr", "2e", 0.7296, 0.25, 0.6839], ["F", "2e", 0.1778, 0.25, 0.3936], ["F", "2e", 0.2754, 0.25, 0.9208], ["F", "4f", 0.2196, 0.5781, 0.0529], ["F", "4f", 0.313, 0.5839, 0.5793]], "relaxed_in": "r²SCAN", "starting_structure": "a calculated one from the Alexandria database"}, "values": {"mean_charges_e": {"Ag": 1.27, "Sr": 1.73, "F": -0.71}, "charges_of_unlike_sites_e": {"F1": -0.72, "F2": -0.82, "F3": -0.68, "F4": -0.69}, "mean_basin_volumes_Å3": {"Ag": 15.8, "Sr": 16.2, "F": 14.1}}, "ground_state": {"method": "r²SCAN", "program": "our DFT code", "energy_above_hull_meV_per_atom": 66, "magnetic_order": "antiferromagnetic"}, "notes_on_the_results": {"notes": ["The remaining notes are on the crystal's structure and ground state.", "The crystal's relaxation began in space group P-31m with 9 atoms in the primitive cell, and didn't keep that symmetry.", "Against the structure on which the magnetic orders were first compared, the lowest one's relaxation strains the crystal by up to 36.2% and shifts atoms by up to 1.29 Å.", "Without a U, the gap in r²SCAN of a compound with moments on an open d shell can be several times too narrow."]}, "run_times": {"this_property": ["Our DFT code, r²SCAN single point with Bader charges (36 atoms, 192 k-points, spin-polarised): 4.5 min on 16 vCPUs (AMD EPYC)."]}}